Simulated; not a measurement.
{"formula": "CaOs2O6", "space_group": "P-31m", "property": "Bader charges", "method": {"name": "r²SCAN, with Bader's analysis of the density", "program": "our DFT code", "known_error": "In our tests on over 100 crystals, our DFT code's and VASP's mean charges of an element differed by 0.01 e in the median, and by about 0.3 e at most, in perchlorates, where our DFT code's match a calculation with all the electrons."}, "notes": ["A Bader charge is not an oxidation state: in a salt it's usually smaller, and in an alloy it also counts how the atoms share the space.", "Our own script averages the atoms' charges, and gives any maximum of the density on a bond between two like atoms of a non-metal or metalloid to those atoms.", "The values leave out spin–orbit coupling.", "The remaining notes are on the crystal's structure and ground state.", "With spin–orbit coupling a gap in r²SCAN is usually too narrow, so it needn't be nearer the real one than the gap without.", "The magnetic orders were compared without spin–orbit coupling, which is strong on Os, and can change which is lowest.", "r²SCAN can choose the wrong magnetic order, or give one to a crystal that really has none."], "caution": "The crystal's structure or ground state is in some doubt; see the notes after the results.", "values": {"mean_charges_e": {"Ca": 1.68, "Os": 2.34, "O": -1.06}, "mean_basin_volumes_Å3": {"Ca": 12.4, "Os": 11.0, "O": 13.6}}, "structure": {"cell": {"a": 5.237, "c": 4.88}, "sites": [["Ca", "1a", 0, 0, 0], ["Os", "2d", "1/3", "2/3", 0.5], ["O", "6k", 0.3692, 0, 0.2872]], "relaxed_in": "r²SCAN", "starting_structure": "a calculated one from the Open Quantum Materials Database"}, "ground_state": {"method": "r²SCAN", "program": "our DFT code", "energy_above_hull_meV_per_atom": 6, "magnetic_order": "antiferromagnetic"}, "notes_on_the_results": {"notes": ["The remaining notes are on the crystal's structure and ground state.", "Without a U, the gap in r²SCAN of a compound with moments on an open d shell can be several times too narrow."]}, "run_times": {"this_property": ["Our DFT code, r²SCAN single point with Bader charges (18 atoms, 196 k-points, spin-polarised): 8 s on 16 vCPUs (AMD EPYC)."]}}